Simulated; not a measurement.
{"formula": "Y2AuAl3", "space_group": "Cm", "property": "electric field gradients and quadrupole couplings", "method": {"name": "r²SCAN", "program": "dft", "known_error": "These runs use the DFT code's usual PAW data, as the ground state did."}, "notes": ["The gradients are for atoms at rest. Vzz is the tensor's principal value of largest size. A coupling is the size of eQVzz/h, for the isotope's tabulated quadrupole moment Q (Stone, IAEA, INDC(NDS)-0833, 2021). A site's number counts its element's sites in the structure's order.", "Spin–orbit coupling is left out, which can move the gradients at and beside Au. In our tests it moved some heavy elements' by next to nothing, and Bi's in Bi₂Se₃ by over half.", "The gradients are those of the magnetic state, whose order, uneven filling of the orbitals or slight distortion can give a site a gradient or an asymmetry that the structure's symmetry forbids. Where it makes a site's atoms differ, the largest is given. An NQR line leaves out the hyperfine field of that order, which would split it."], "caution": "Some of these results are doubtful; see the notes after them.", "values": {"sites": {"Y1": {"Vzz_1e21_V_per_m2": -2.65, "asymmetry": 0.18}, "Y2": {"Vzz_1e21_V_per_m2": -3.8, "asymmetry": 0.89}, "Au": {"Vzz_1e21_V_per_m2": 12.7, "asymmetry": 0.84, "Vzz_axis": "towards a neighbouring Al", "isotope": "197Au", "quadrupole_coupling_size_MHz": 168, "highest_NQR_line_MHz": 93.2}, "Al1": {"Vzz_1e21_V_per_m2": -1.26, "asymmetry": 0.95, "isotope": "27Al", "quadrupole_coupling_size_MHz": 4.47, "highest_NQR_line_MHz": 1.19}, "Al2": {"Vzz_1e21_V_per_m2": 0.96, "asymmetry": 0.88, "isotope": "27Al", "quadrupole_coupling_size_MHz": 3.39, "highest_NQR_line_MHz": 0.914}, "Al3": {"Vzz_1e21_V_per_m2": 2.42, "asymmetry": 0.35, "isotope": "27Al", "quadrupole_coupling_size_MHz": 8.57, "highest_NQR_line_MHz": 2.51}}}, "structure": {"cell": {"a": 10.507, "b": 4.499, "c": 7.217, "beta": 132.28}, "sites": [["Y", "2a", 0, 0, 0], ["Y", "2a", 0.0835, 0, 0.5855], ["Au", "2a", 0.3721, 0, 0.572], ["Al", "2a", 0.3755, 0, 0.1817], ["Al", "2a", 0.6951, 0, 0.9863], ["Al", "2a", 0.7063, 0, 0.3986]], "relaxed_in": "r²SCAN", "starting_structure": "a calculated one from the Alexandria database"}, "ground_state": {"method": "r²SCAN", "program": "dft", "energy_above_hull_meV_per_atom": 32, "magnetic_order": "ferromagnetic"}, "notes_on_the_results": {"notes": ["By Löwdin's projections in the DFT code, Au's d orbitals hold 9.53 electrons, and dxy + dx²−y² − (dxz + dyz)/2 − dz² is −0.04, with z along the axis of Vzz. These counts move charge from anions to cations, so they compare only between sites with like neighbours, and to about 0.03 electron. A positive imbalance makes Vzz more positive, but uneven p orbitals, which aren't counted, often outweigh it.", "The gradient at Au is less sure than the known error says. Those of linear gold(I) were 11 to 38% too small, and those of square-planar gold(III) up to 1.9 mm/s off, most of all where the measured one is near zero.", "At Y1, Y2, Al1, Al2 and Al3, a coarser mesh of k-points may change the gradient by up to a quarter, or by 0.04 × 10²¹ V/m² where it is small.", "Where the asymmetry is near 1, Vzz's sign and axis say little.", "The remaining notes are on the crystal's structure and ground state.", "DFT often gives a metal weak moments that the real one lacks, so this one's may not be real.", "We don't give the band gap with spin–orbit coupling, which is in doubt."]}, "run_times": {"this_property": ["r²SCAN single point with electric field gradients (6 atoms, 3,240 k-points, spin-polarised): 2.5 min on 16 vCPUs (Intel Xeon).", "r²SCAN single point with electric field gradients on a coarser k-mesh as a check (6 atoms, 1,440 k-points, spin-polarised): 2.7 min on 4 vCPUs (Intel Xeon).", "r²SCAN single point (6 atoms, 768 k-points, spin-polarised): 40 s on 16 vCPUs (AMD EPYC).", "Together these used 61 vCPU-minutes."]}}